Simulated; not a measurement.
{"formula": "Fe10O11", "space_group": "P-1", "property": "refractive index and optical absorption", "method": {"name": "r²SCAN+U by independent particles, moved to HSE06's gap, without excitons, local fields, phonons or spin–orbit coupling", "program": "dft", "known_error": "We have no test on magnets, and in our tests on 54 other crystals with direct gaps over 1.2 eV, it missed the refractive index measured below the gap by 3% on average."}, "notes": ["Those differ slightly, which adds to the error of any difference between the runs, and can by itself fail a check.", "In a magnet one shift for all transitions is crude, and those within an ion's own shell, which colour many such crystals, are missing.", "The onsets share the error of HSE06's gap. In our tests on 44 magnetic insulators of 3d metals, HSE06 missed the measured gap, mostly an edge of absorption, by 0.7 eV on average, and was usually too wide.", "The remaining notes are on the crystal's structure and ground state.", "In our tests on oxides, the gap in r²SCAN with a U missed measured ones by 0.5 eV on average, and was about as often too wide as too narrow.", "r²SCAN+U can choose the wrong magnetic order, or give one to a crystal that really has none."], "caution": "Some of these results are doubtful; see the notes after them.", "structure": {"cell": {"a": 5.339, "b": 6.699, "c": 6.773, "alpha": 107.16, "beta": 99.28, "gamma": 104.33}, "sites": [["Fe", "2i", 0.0603, 0.6857, 0.9179], ["Fe", "2i", 0.1551, 0.0552, 0.7387], ["Fe", "2i", 0.2255, 0.402, 0.5641], ["Fe", "2i", 0.324, 0.7678, 0.3607], ["Fe", "2i", 0.4115, 0.1606, 0.1838], ["O", "1a", 0, 0, 0], ["O", "2i", 0.0809, 0.3748, 0.8282], ["O", "2i", 0.1752, 0.7235, 0.6535], ["O", "2i", 0.2567, 0.072, 0.4485], ["O", "2i", 0.3288, 0.447, 0.2904], ["O", "2i", 0.4409, 0.8397, 0.0965]], "relaxed_in": "r²SCAN+U (U = 2.5 eV on Fe)", "starting_structure": "a calculated one from the Materials Project"}, "values": {"refractive_index_at_long_wavelengths": 2.36, "electronic_permittivity": 5.58, "refractive_index_at_589_nm": 2.35, "refractive_index_at_589_nm_by_polarisation": {"at 36° from c": 2.18, "at 18° from a": 2.41, "at 56° from b": 2.46}, "birefringence_at_long_wavelengths": 0.198, "birefringence_at_589_nm": 0.274, "abbe_number": null, "onset_of_direct_absorption_at_1_per_μm_eV": 1.42, "onset_above_band_gap_eV": 0.02, "onset_of_direct_absorption_at_10_per_μm_eV": 1.63, "direct_absorption_at_589_nm_per_μm": 3.9, "efficiency_of_an_ideal_solar_cell_0.5_μm_thick_by_direct_absorption_percent": 28.2}, "ground_state": {"method": "r²SCAN+U", "program": "dft", "energy_above_hull_meV_per_atom": 51, "magnetic_order": "antiferromagnetic"}, "notes_on_the_results": {"notes": ["Every transition is moved up by 0.45 eV, which makes the least direct gap 1.41 eV, as in HSE06. That is also its band gap, to within 0.02 eV.", "The transition across r²SCAN+U's least direct gap is forbidden or nearly so: its Kane energy 2|p|²/m is under 0.01 eV. No transition at that point up to 3.0 eV higher has a mean Kane energy of 1 eV.", "Some polarisation reaches 1 per μm at 1.41 eV, and at 2.25 eV all of them do, a spread of 0.84 eV. The first polarisation lies at 40° from b and the last at 12° from a, 84° apart. In between, the strongest absorption falls back to 0.09 per μm, at 1.52 eV.", "Up to 8 eV, the mean ε₂, smoothed, has 5 peaks, of which the lowest in energy and the most prominent are 2.3 at 1.7 eV, 5.2 at 4.2 eV, 4.8 at 5.7 eV and 4.7 at 7.0 eV.", "Light of 589 nm lies above the direct gap, so the index there is the real part of a complex one, which we haven't tested and which can change fast with the wavelength. The mean index rises by 0.2774 from 656 to 486 nm, for an Abbe number of 4.9, which doesn't count, since the crystal absorbs at or near those wavelengths.", "Sunlight (AM1.5G) offers 33.1 mA/cm² above the band gap of 1.39 eV, of which a film 500 nm thick on a mirror, with no reflection at its front, absorbs 28.0. With only the radiative loss of a perfect absorber with that gap, a film's efficiency would be 28.2%.", "The remaining notes are on the crystal's structure and ground state.", "Another structure of this formula, one from the Materials Project in space group P-1 too but with its atoms arranged differently, lies 9 meV per atom below the crystal.", "The lowest calculated mixture of competing phases rests on the fitted energy of Fe, with which that metal's compounds are usually off by 0.1 eV for each of its atoms, and seldom by over 0.3. Alloys and other metal-rich compounds of Fe are left out in r²SCAN+U, and one of them might lower the mixture."]}, "run_times": {"this_property": ["HSE06 single point with band energies (42 atoms, 24 k-points, bands at 4 k-points, spin-polarised): 2.5 min on 32 vCPUs (AMD EPYC).", "PBEsol+U single point, 2 runs (42 atoms, 8 k-points, spin-polarised): 19 to 48 s each on 4 vCPUs (AMD EPYC).", "PBEsol+U search for the lowest filling of the orbitals (42 atoms, 8 k-points, spin-polarised, light settings): 97 s on 16 vCPUs (AMD EPYC).", "HSE06 single point with band energies (42 atoms, 24 k-points, bands at 4 k-points, spin-polarised): 20 min on 32 vCPUs (AMD EPYC).", "r²SCAN+U single point with independent-particle optics, 2 runs (42 atoms, 96 k-points, spin-polarised): 5.5 min (1 k-point for the optics, 151 empty bands) and 2.8 h (204 empty bands) on 16 vCPUs (AMD EPYC).", "Together these used 59 vCPU-hours."]}}